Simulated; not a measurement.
{"formula": "LaPdCuIn", "space_group": "R3m", "property": "optical response and colour of a metal", "method": {"name": "r²SCAN", "program": "dft", "known_error": "In our tests on 21 metals, its reflectance near 633 nm missed the measured one by 4 percentage points in the median, but by 19 to 28 in copper, TiN and AuAl₂, and in an earlier test by 38 in VN."}, "notes": ["The spectrum is that of independent particles, without local fields or spin–orbit coupling. The free electrons' damping isn't calculated, but taken as 0.1 eV. The transitions between bands are smeared by 0.1 eV, and their lifetimes, which would smooth peaks and dips, are left out.", "A reflectance is a flat surface's at normal incidence, and the colour is that of its mirror reflection in daylight. They and ε are means over polarisations. The film is free-standing and has that mean ε, and the sunlight is AM1.5G. The sphere is far smaller than the wavelength, and a value for a range is a mean over photon energy. The dip is the lowest clear local minimum from 390 to 750 nm, and its place is only rough.", "r²SCAN puts the filled d bands of Cu too high, so any transitions from them begin too low, in a true metal by some tenths of an eV. r²SCAN misplaces the f levels of La, so the transitions from or to them are unreliable.", "The lowest plasmon is taken as the first energy at which ε₁ rises through zero with an ε₂ under 2, or under 5 if that zero is sharp. The strongest peak of energy loss can lie far higher. Over 8 eV ε₁ often grazes zero, so the plasmon can be many eV wide, and another zero could have counted. Its energy hasn't been tested against measurement."], "structure": {"cell": {"a": 4.617, "c": 14.227}, "sites": [["La", "3a", 0, 0, 0], ["Pd", "3a", 0, 0, 0.2097], ["Cu", "3a", 0, 0, 0.7952], ["In", "3a", 0, 0, 0.4936]], "relaxed_in": "r²SCAN", "starting_structure": "a calculated one from the Alexandria database"}, "values": {"unscreened_plasma_energy_of_free_electrons_eV": 4.8, "least_unscreened_plasma_energy_over_polarisations_eV": 2.97, "polarisation_of_plasmon_and_onset": "across c", "lowest_plasmon_eV": 11.64, "interband_onset_eV": null, "reflectance_percent": {"450 nm": 40, "550 nm": 43, "633 nm": 51, "650 nm": 54}, "permittivity_at_633_nm": {"ε1": -2.8, "ε2": 9.1}, "dip_in_reflectance": {"wavelength_nm": 480, "reflectance_percent": 37}, "interband_ε2": {"0.5 eV": 60, "0.75 eV": 38, "1 eV": 22, "1.25 eV": 18, "1.5 eV": 15, "2 eV": 8.9, "3 eV": 11, "5 eV": 7.2}, "plasmonic_quality_−ε1/ε2_at_633_nm": 0.3, "colour_CIELAB": {"L*": 72, "a*": 5, "b*": 5, "C*": 7}, "sunlight_absorbed_by_an_opaque_piece_percent": 41, "daylight_through_a_10_nm_film_percent": 42, "width_of_hyperbolic_range_eV": 0.0, "absorption_of_a_small_sphere_in_water_um2_per_um3": {"400 to 700 nm": 24, "700 to 1350 nm": 6.3}, "mean_interband_ε2_from_800_to_2500_nm": 28}, "ground_state": {"method": "r²SCAN", "program": "dft", "energy_above_hull_meV_per_atom": 112, "magnetic_order": "none"}, "notes_on_the_results": {"notes": ["The free electrons' plasma energy is 4.80 eV (5.5 across c and 3.0 along c). The plasmon is given for light polarised across c, where the crystal conducts best. That polarisation's ε₁ first rises through zero at 2.51 eV, but with an ε₂ of 8.4 that is too damped to count as a plasmon. The lowest zero that is sharp, or has little loss, is the plasmon at 11.64 eV.", "Up to 8 eV, the mean ε₂ of the transitions between bands has a local peak of 11 at 3.1 eV. For light polarised across c, the ε₂ of the transitions between bands is already over 1 at 0.3 eV, the lowest energy that is looked at, so no onset is given. A clear window, in which it stays under 1 just above the plasmon, is looked for only where the plasmon lies under 5 eV.", "At 633 nm, by axis, ε is −4.5 + 7.1i across c and 0.67 + 13i along c. Depending on the polarisation, it reflects 54% across c and 46% along c, a contrast of 8 points.", "The absorption of a small sphere of it in water has no strong, clear peak between 0.5 and 5 eV, but rises to 66 μm² per μm³ by 5 eV. The sphere's plasmon needs ε₁ near −3.5 and a small ε₂.", "From 3.70 eV to 4.54 eV, ε₁ is negative for one polarisation and positive for another, and that is the widest of several such stretches. But to count as hyperbolic it has to be larger in size than ε₂ in both, and no such range is 0.05 eV wide. Within that stretch it comes nearest at 4.11 eV, where ε is 1.3 + 8.0i across c and −1.6 + 9.9i along c."]}, "run_times": {"this_property": ["r²SCAN single point with independent-particle optics (4 atoms, 675 k-points, 74 bands, k·p interpolation between the k-points): 78 s on 4 vCPUs (Intel Xeon)."]}}